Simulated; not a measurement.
{"formula": "Pb4Ga4GeS12", "space_group": "P-42_1c", "property": "relaxed structure and ground state", "method": {"name": "vdW-DF2", "program": "VASP 6.6.1", "in_general": "The crystal is relaxed with density functional theory in VASP, a plane-wave PAW code, using vdW-DF2, a nonlocal van der Waals functional, with spin. DFT starts from a learned potential's guess (PET-MAD or PET-OMat) where that lies near the starting structure, and from the starting structure too where the guess goes far. A few collinear magnetic orders are tried wherever a moment survives, and the relaxation keeps the starting symmetry unless such an order lowers it. All this is at 0 K, for perfectly ordered crystals, without zero-point energy, spin–orbit coupling or a Hubbard U. VASP gives the energies, forces and stresses, and our own optimiser moves the atoms and the cell, with the stress corrected for the finite cutoff.", "caveats": ["Spin–orbit coupling, which is left out, may narrow this gap. In our tests on 186 insulators with lead, pooled over methods from PBE and r²SCAN to hybrids and G₀W₀, it took 0.3 eV off the gap in the median, and up to 1.4."]}, "structure": {"cell": {"a": 13.213, "c": 6.391}, "sites": [["Pb", "8e", 0.0093, 0.3167, 0.4079], ["Ga", "8e", 0.1486, 0.7649, 0.9585], ["Ge", "2a", 0, 0, 0], ["S", "8e", 0.0205, 0.6408, 0.9664], ["S", "8e", 0.0931, 0.0958, 0.2308], ["S", "8e", 0.1892, 0.7946, 0.313]], "relaxed_in": "vdW-DF2", "starting_structure": "a measured one from the Crystallography Open Database", "before_relaxation": {"space_group": "P-42_1c", "cell": {"a": 12.673, "c": 6.128}, "sites": [["Pb", "8e", 0.0106, 0.3139, 0.4118], ["Ga", "8e", 0.1482, 0.7645, 0.9509], ["Ge", "2a", 0, 0, 0], ["S", "8e", 0.0176, 0.6401, 0.9641], ["S", "8e", 0.0933, 0.0957, 0.2388], ["S", "8e", 0.1912, 0.797, 0.3044]]}}, "values": {"volume_Å3_per_atom": 26.57, "density_g_per_cm3": 4.66, "formation_energy_eV_per_atom": -0.672, "band_gap_eV": 2.1, "least_direct_gap_eV": 2.21, "magnetic_order": "none"}, "measured": ["Measured at an unlisted temperature: a = 12.673 Å and c = 6.128 Å (Chen et al., Inorganic Chemistry, 2013; COD 4335589). The relaxed volume is 13.4% larger. In the measured cell, the relaxed fractional coordinates put every atom within 0.07 Å of its measured place."], "notes_on_the_results": {"notes": ["Relaxed Pb₄Ga₄GeS₁₂: space group P-42_1c, 42 atoms in the primitive cell, 26.57 Å³ per atom, 4.66 g/cm³", "Neighbours: Pb has 5 S at 2.90 to 3.32 Å [2 more S at 3.57 to 3.63 Å]. Ga has 4 S (1 at 2.34 and 3 at 2.36 Å) [GaS₄ tetrahedron, angles 105 to 115°]. Ge has 4 S at 2.30 Å [GeS₄ tetrahedron, angles 100 to 114°]. S1 has 1 Ga at 2.36 Å and 3 Pb (1 at 2.90, 1 at 2.95 and 1 at 3.23 Å). S2 has 1 Ge at 2.30 Å, 1 Ga at 2.34 Å (Ge–S–Ga 105°) and 1 Pb at 3.32 Å. S3 has 2 Ga at 2.36 Å (110° apart) and 1 Pb at 3.07 Å. The shortest Pb–Ga distance is 3.67 Å, Ga–Ge 3.69 Å and Ga–Ga 3.86 Å.", "Formation energy: −0.672 eV per atom, from fcc Pb (space group Fm-3m), α-Ga (space group Cmce), Ge (space group Fd-3m) and orthorhombic S₈ (space group Fddd).", "Magnetism: no moments survive from a start with parallel spins.", "Band gap (vdW-DF2): 2.10 eV, indirect, from M to A. The least direct gap is 2.21 eV, at M. Spin–orbit coupling, which is left out, may narrow this gap. In our tests on 186 insulators with lead, pooled over methods from PBE and r²SCAN to hybrids and G₀W₀, it took 0.3 eV off the gap in the median, and up to 1.4."]}, "run_times": {"this_calculation": ["The learned potential PET-MAD, first guess at the structure, which DFT may not use (42 atoms): 26 s on 4 vCPUs (AMD EPYC).", "VASP, vdW-DF2 single point, 2 runs (42 atoms): 3.5 min (4 k-points, spin-polarised, light settings) and 7.5 min (24 k-points) on 32 vCPUs.", "The learned potential PET-OMat, finite-difference Hessian to precondition DFT's relaxation (42 atoms): 11 s on 4 vCPUs (Intel Xeon).", "VASP, vdW-DF2 relaxation (42 atoms, 4 k-points, 5 steps): 11 min on 32 vCPUs (AMD EPYC).", "VASP, vdW-DF2 single point with band energies (42 atoms, 8 k-points, bands at 62 k-points): 27 min on 32 vCPUs (AMD EPYC).", "Together these used 26 vCPU-hours."]}}